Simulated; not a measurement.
{"formula": "BaY2ZnO5", "space_group": "Pnma", "property": "relaxed structure and ground state", "method": {"name": "r²SCAN+rVV10", "program": "dft", "in_general": "The crystal is relaxed with density functional theory in a plane-wave PAW code, using r²SCAN+rVV10, with spin. That is r²SCAN, a meta-GGA functional, with the nonlocal rVV10 term for dispersion forces. DFT starts from a learned potential's guess (PET-MAD or PET-OMat) where that lies near the starting structure, and from the starting structure too where the guess goes far. A few collinear magnetic orders are tried wherever a moment survives, and the relaxation keeps the starting symmetry unless such an order lowers it. All this is at 0 K, for perfectly ordered crystals, without zero-point energy, spin–orbit coupling or a Hubbard U."}, "values": {"volume_Å3_per_atom": 13.68, "density_g_per_cm3": 6.21, "formation_energy_eV_per_atom": -3.232, "cohesive_energy_eV_per_atom": 6.21, "band_gap_eV": 3.62, "least_direct_gap_eV": 3.62, "magnetic_order": "none"}, "structure": {"cell": {"a": 12.29, "b": 5.693, "c": 7.041}, "sites": [["Ba", "4c", 0.0999, 0.25, 0.077], ["Y", "4c", 0.2077, 0.25, 0.6206], ["Y", "4c", 0.4255, 0.25, 0.8999], ["Zn", "4c", 0.3493, 0.25, 0.3089], ["O", "4c", 0.3993, 0.25, 0.5743], ["O", "8d", 0.0653, 0.503, 0.6672], ["O", "8d", 0.2248, 0.4984, 0.3587]], "relaxed_in": "r²SCAN+rVV10", "starting_structure": "a measured one from the Crystallography Open Database", "before_relaxation": {"space_group": "Pnma", "cell": {"a": 12.324, "b": 5.706, "c": 7.068}, "sites": [["Ba", "4c", 0.0996, 0.25, 0.0767], ["Y", "4c", 0.2063, 0.25, 0.622], ["Y", "4c", 0.4266, 0.25, 0.8956], ["Zn", "4c", 0.3495, 0.25, 0.3058], ["O", "4c", 0.394, 0.25, 0.575], ["O", "8d", 0.063, 0.513, 0.667], ["O", "8d", 0.243, 0.52, 0.355]]}}, "measured": ["Measured at an unlisted temperature: a = 12.324 Å, b = 5.706 Å and c = 7.068 Å (Michel and Raveau, Journal of Solid State Chemistry, 1983; COD 1001250). The relaxed volume is 0.9% smaller. In the measured cell, the relaxed fractional coordinates put every atom within 0.26 Å of its measured place."], "notes_on_the_results": {"notes": ["Relaxed BaY₂ZnO₅: space group Pnma, 36 atoms in the primitive cell, 13.68 Å³ per atom, 6.21 g/cm³", "Neighbours: Ba has 11 O at 2.69 to 3.25 Å and 1 Zn at 3.18 Å. Y1 and Y2 have 7 O at 2.29 to 2.38 Å and 1 Zn at 2.80 to 3.03 Å. Zn has 5 O (1 at 1.97, 2 at 2.02 and 2 at 2.11 Å) and 2 Y at 2.80 and 3.03 Å [ZnO₅ square pyramid]. O1 has 1 Zn at 1.97 Å, 2 Y at 2.31 and 2.38 Å and 3 Ba (1 at 2.69 and 2 at 2.85 Å). O2 and O3 have 1 Zn at 2.02 to 2.11 Å, 3 Y at 2.29 to 2.36 Å and 2 Ba at 2.88 to 3.25 Å. The shortest Y–Y distance is 3.32 Å, Ba–Y 3.48 Å and Ba–Ba 3.91 Å.", "DFT ends in this structure both from the starting structure and from a learned potential's guess.", "Formation energy: −3.232 eV per atom, from bcc Ba (space group Im-3m), hcp Y (space group P6_3/mmc, ferromagnetic in r²SCAN+rVV10, unlike the real metal; the moments lower it by about 40 meV per atom), hcp Zn (space group P6_3/mmc) and O₂ molecules.", "Magnetism: no moments survive from a start with parallel spins.", "Band gap (r²SCAN+rVV10): 3.62 eV, direct, at Γ."]}, "run_times": {"this_calculation": ["The learned potential PET-MAD, first guess at the structure, which DFT may not use (36 atoms): 11 s on 4 vCPUs (Intel Xeon).", "r²SCAN+rVV10 single point, 3 runs (36 atoms): from 14 s to 18 s (both of those: 24 k-points, spin-polarised) on 16 vCPUs, summing to 48 s.", "r²SCAN+rVV10 relaxation, 2 runs (36 atoms): 11 s (18 k-points, 5 steps) and 15 s (24 k-points, 6 steps) on 16 vCPUs (Intel Xeon).", "r²SCAN+rVV10 single point with band energies, 4 runs (36 atoms, 24 k-points): from 7 s (bands at 12 k-points) to 16 s (bands at 58 k-points) on 16 vCPUs (AMD EPYC), summing to 40 s.", "Together these used 31 vCPU-minutes."]}}